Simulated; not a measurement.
{"formula": "MgPd6In", "space_group": "P-6m2", "property": "plasma frequency and Fermi velocity", "method": {"name": "r²SCAN", "program": "The DFT code and BoltzTraP2 26.3.1", "known_error": "In our tests on 28 metals, its plasma frequencies missed the measured ones by 13% in the median and were mostly too high, most of all in the magnets Fe and FeSn, at 1.7 and 2.6 times the measured."}, "notes": ["BoltzTraP2 interpolated the bands from 840 irreducible k-points. The sums over the Fermi surface are at 300 K, without spin–orbit coupling. The plasma frequency is Drude's, unscreened. All electrons are taken to have one mean free path λ, which isn't calculated. Correlations that make electrons heavier are left out."], "caution": "The crystal's structure or ground state is in some doubt; see the notes after the results.", "structure": {"cell": {"a": 5.646, "c": 4.539}, "sites": [["Mg", "1a", 0, 0, 0], ["Pd", "3j", 0.5013, 0.4987, 0], ["Pd", "3k", 0.8336, 0.1664, 0.5], ["In", "1d", "1/3", "2/3", 0.5]], "relaxed_in": "r²SCAN", "starting_structure": "a calculated one from the Alexandria database"}, "values": {"plasma_frequency_eV": 4.06, "rms_fermi_velocity_1e5_m_per_s": 3.24, "resistivity_times_mean_free_path_1e-16_ohm_m2": 11.7, "lowest_plasma_frequency_eV": 4.06, "highest_plasma_frequency_eV": 4.07, "resistivity_times_mean_free_path_along_best_axis_1e-16_ohm_m2": 10.9, "resistivity_times_mean_free_path_along_worst_axis_1e-16_ohm_m2": 12.1}, "ground_state": {"method": "r²SCAN", "program": "dft", "energy_above_hull_meV_per_atom": 24, "magnetic_order": "none"}, "notes_on_the_results": {"notes": ["The plasma frequency is 4.06 eV in the ab plane and 4.07 along c, with a root mean square of 4.06. On their own k-mesh, these sums have 0.94 states per eV and atom at the Fermi level.", "The resistivity times λ is 12.1 × 10⁻¹⁶ Ω m² in the ab plane and 10.9 along c, with a harmonic mean of 11.7.", "The remaining notes are on the crystal's structure and ground state.", "Another structure of this formula, one from OQMD in space group I4mm, lies 17 meV per atom below the crystal."]}, "run_times": {"this_property": ["r²SCAN single point with band energies, 2 runs (8 atoms, 441 k-points): 26 s (bands at 60 k-points) and 31 s (bands at 152 k-points) on 4 vCPUs (AMD EPYC).", "r²SCAN single point with band energies, 5 runs (8 atoms, 441 k-points): from 16 s (bands at 320 k-points) to 22 s (bands at 840 k-points) on 16 vCPUs, summing to 95 s.", "BoltzTraP2, band interpolation and Boltzmann transport, 4 runs (8 atoms, 8 bands): from 8 s (60 irreducible k-points) to 13 s (840 irreducible k-points) on 4 vCPUs (AMD EPYC), summing to 38 s.", "Together these used 32 vCPU-minutes."]}}